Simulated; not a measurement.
{"formula": "KNaZrSe3", "space_group": "C2/c", "property": "band gap", "method": {"name": "HSE06, without phonons or spin–orbit coupling, but for the values that name the coupling", "program": "dft", "known_error": "In our tests on 150 semiconductors to which it gave 1 to 4 eV, HSE06 missed the measured gap by 0.3 eV on average, and was up to about 1 eV too narrow in ionic ones."}, "notes": ["HSE06's band edges were sought on its k-mesh, at points where the ground state's bands lie at or near their edges, and where its own levels pointed to a narrower gap. So a place that symmetry doesn't fix is usually taken from those bands, and is only rough.", "Coordinates of k are in the reciprocal axes of the conventional cell."], "values": {"band_gap_eV": 2.19, "gap_type": "indirect", "valence_top_at": "Γ", "conduction_bottom_at": "near k = (0.2, 1, 0.29)", "least_direct_gap_eV": 2.43, "least_direct_gap_at": "Γ", "band_gap_with_spin_orbit_eV": 2.19}, "structure": {"cell": {"a": 7.192, "b": 14.311, "c": 7.015, "beta": 104}, "sites": [["K", "4e", 0, 0.2512, 0.25], ["Na", "4e", 0, 0.5772, 0.25], ["Zr", "4e", 0, 0.9459, 0.25], ["Se", "4e", 0, 0.7717, 0.25], ["Se", "8f", 0.2373, 0.0487, 0.5033]], "relaxed_in": "r²SCAN+rVV10", "starting_structure": "a calculated one from the Alexandria database"}, "ground_state": {"method": "r²SCAN+rVV10", "program": "dft", "energy_above_hull_meV_per_atom": 59, "band_gap_eV": 1.71, "magnetic_order": "none"}, "notes_on_the_results": {"notes": ["Spin–orbit coupling doesn't change the gap in r²SCAN on this structure, and so is taken not to change HSE06's."]}, "run_times": {"this_property": ["HSE06 single point with band energies (12 atoms, 30 k-points, bands at 6 k-points): 41 s on 16 vCPUs (Intel Xeon).", "r²SCAN single point, 2 runs (12 atoms): 14 s (30 k-points) and 32 s (135 k-points) on 4 vCPUs (Intel Xeon).", "r²SCAN single point with band energies (12 atoms, 30 k-points, bands at 85 k-points): 13 s on 16 vCPUs (Intel Xeon).", "r²SCAN single point with band energies, 2 runs (12 atoms, 30 k-points): 14 s (bands at 16 k-points) and 20 s (bands at 15 k-points) on 4 vCPUs (Intel Xeon).", "r²SCAN+SOC single point with band energies (12 atoms, 30 k-points, with a search for the band edges over many further k-points): 20 s on 16 vCPUs (Intel Xeon).", "Together these used 25 vCPU-minutes.", "Of these, the runs added for a study of the band edges with spin–orbit coupling (methods run: r²SCAN, r²SCAN+SOC) used 14 vCPU-minutes.", "A calculation may also rest on runs that weren't added for it."]}}